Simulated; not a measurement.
{"material": "amorphous SiO₂/largely crystalline HfO₂ with an oxide layer of 50% Sr and 50% Ti", "family": "dipole layers between amorphous silica and largely crystalline hafnia", "design": {"dopant": "Sr", "codopant": "Ti", "share": 50}, "added_cations_1e14_per_cm2": {"Sr": 3.63, "Ti": 3.63}, "method": "Learned potentials made this structure. NEP89 quenched the two films, and PET-MAD relaxed them, and then, with every mass set to 25 u, melted the middle of the stack at 5000 K, held it at 3200 K for 4.5 ps, cooled it to 1400 K in 9 ps and then to 100 K, and relaxed it. r²SCAN at 500 eV (PAW, Γ point, dipole correction) then relaxed it for up to 12 steps, towards 0.12 eV/Å. Atoms tagged 0 stayed where the potentials put them, and those tagged 2 moved as one body. The undoped stacks' and crystalline oxides' values were calculated beforehand in the DFT code, with the same PAW files. A threshold shift is the vacuum step of a blank, which is the same stack with a layer of HfO₂, less this stack's.", "check_against_measurements": "This method missed its check: for six elements, differences between mean shifts were 0.32 V off, where 0.25 was allowed and predicting no change gives 0.44. That supports a large change's direction, and not its size. The other quantities are unchecked. Measured with Sr alone, in other stacks: the most negative of five caps of unknown dose (Kirsch et al., Applied Physics Letters, 2008), whose shifts were 0.25 to 0.6 V in size (Sivasubramani et al., VLSI Symposium 2007). Measured with Ti alone, in other stacks: about +0.25 V for 1 nm of its oxide (Maeng et al., Applied Physics Letters 96, 082905, 2010).", "limits": "There is no silicon channel, gate metal or fixed charge, and the layer was put at the interface by hand. The potentials have no explicit long-range electrostatics. PET-MAD's energies favour large dipoles more than r²SCAN's do, so it probably exaggerates differences between layers. The slab's free faces can set its gap. The melt's height is fixed by an assumed volume for each oxide, which the added thickness mostly repeats.", "note": "This is one small glass. Its step scatters from glass to glass by 0.6 to 1.2 V, depending on the layer, so only the mean of many is a prediction. A state's shares are as the DFT code divides it among the atoms, and another division would give other shares.", "zero_of_the_shifts": "The blank only adds HfO₂ to HfO₂, which should shift nothing, yet its vacuum step lies 0.26 ± 0.05 V from that of the stack with no layer, for an unknown cause. So the zero of these shifts is unsure by about that much, and those from the blank were mostly more negative than the measured ones.", "threshold_shift_of_all_cells_V": {"mean": -0.597, "standard_error": 0.075, "cells": 128, "mean_from_the_stack_with_no_layer": -0.332}, "r2SCAN": {"vacuum_step_hafnia_less_silica_eV": -1.236, "slab_gap_eV": 3.022, "highest_filled_state_shares": {"O": 0.94, "Si": 0.05, "Hf": 0.0, "Ti": 0.0, "Sr": 0.01}, "lowest_empty_state_shares": {"O": 0.19, "Si": 0.0, "Hf": 0.04, "Ti": 0.76, "Sr": 0.0}, "threshold_shift_V": -0.308, "largest_force_left_eV_per_angstrom": 0.084, "dopants": {"Sr": {"effective_coordination_number": 4.8, "oxygen_bond_angstrom": 2.529, "share_of_its_oxygens_on_Si": 0.86, "share_of_its_oxygens_on_Hf": 0.32}, "Ti": {"effective_coordination_number": 4.26, "oxygen_bond_angstrom": 1.864, "share_of_its_oxygens_on_Si": 0.28, "share_of_its_oxygens_on_Hf": 0.72}}, "Si_O_Si_bridges": 41, "oxygens_on_one_Si": 14, "O_O_bonds": 0}, "structure_from_the_learned_potentials": {"cell_angstrom": [10.5, 10.5, 29.0], "elements": "O Si Si Si O O O Si O O O O O O O Si O O Si Si O O Si O O Si O O Si O Si O Si O Si O O O Si O O O O O Si Si O O O Si O O O O Si O O Si O O O O O Si O Si O Si Si Si O O O O O Hf O Hf O O Hf Hf Hf Hf Hf O O O Hf O O O O Hf O Hf O O O O O O O O O O O O O Hf O Hf Hf O Hf Hf O O O O Hf Hf O O O Hf O O Hf O Hf Hf Hf O O O Hf O O O O Hf O O O Ti O Ti O Sr O O Sr O O O Sr O O Ti Ti O O Sr", "tags": "11101010011010101100010010001110100001111110111101101010100001010011101011112111111121212122222122121222122212212221111121112221112222112212212111111111111111111111", "positions_angstrom": [[10.198, 8.011, 18.358], [6.306, 9.28, 10.411], [2.318, 5.252, 13.855], [6.634, 8.382, 7.423], [4.538, 0.876, 13.143], [3.826, 2.789, 8.738], [6.903, 0.284, 13.792], [9.465, 2.589, 8.19], [0.504, 2.255, 7.727], [8.598, 6.805, 13.014], [9.65, 8.001, 10.838], [0.215, 10.23, 7.684], [5.008, 8.744, 13.697], [9.564, 5.928, 6.003], [4.76, 9.254, 10.528], [0.152, 10.073, 6.049], [10.37, 0.464, 14.654], [7.548, 3.764, 11.094], [8.408, 1.641, 5.754], [4.251, 2.934, 7.198], [5.741, 6.997, 7.425], [2.46, 10.004, 12.014], [5.97, 5.375, 7.345], [7.142, 5.053, 6.282], [8.299, 5.995, 9.988], [5.689, 0.572, 6.016], [8.088, 7.968, 6.879], [10.138, 7.206, 8.314], [7.849, 0.303, 12.434], [2.118, 5.007, 12.229], [6.928, 5.126, 10.286], [8.391, 1.663, 7.388], [2.743, 2.452, 9.924], [6.766, 9.087, 8.865], [2.854, 0.858, 6.061], [1.548, 0.157, 5.389], [4.211, 0.313, 5.346], [1.659, 1.211, 9.802], [9.718, 6.748, 9.812], [8.796, 5.209, 15.177], [5.686, 5.518, 11.172], [8.626, 1.756, 12.372], [1.794, 3.752, 10.033], [4.683, 4.481, 6.899], [8.516, 8.064, 11.999], [5.338, 10.282, 14.012], [7.204, 7.498, 15.153], [9.305, 2.303, 9.773], [3.076, 2.492, 6.136], [1.414, 0.708, 14.915], [0.453, 5.869, 10.379], [6.43, 4.784, 8.781], [7.046, 8.135, 11.342], [9.149, 4.119, 7.794], [7.825, 6.212, 14.354], [2.651, 0.53, 7.672], [0.832, 5.094, 14.438], [9.586, 7.378, 6.78], [9.504, 0.503, 5.355], [8.792, 3.213, 5.355], [6.974, 1.133, 5.165], [3.401, 2.134, 11.379], [6.045, 9.573, 6.51], [3.021, 0.879, 12.463], [5.433, 1.809, 7.052], [8.686, 4.574, 6.3], [7.024, 0.165, 11.054], [8.916, 2.9, 11.217], [0.984, 4.569, 11.149], [1.196, 0.878, 8.305], [10.212, 3.732, 11.789], [10.424, 8.464, 5.883], [10.204, 2.822, 18.078], [2.998, 8.361, 18.061], [1.492, 2.772, 20.041], [6.724, 3.897, 19.72], [10.237, 1.406, 22.02], [3.096, 4.109, 19.734], [5.029, 7.958, 19.999], [8.573, 2.742, 20.135], [5.164, 7.003, 14.837], [10.133, 4.167, 19.599], [10.383, 9.482, 19.718], [6.77, 9.379, 19.615], [6.737, 5.185, 23.408], [8.549, 8.001, 20.233], [4.989, 9.137, 23.773], [2.937, 3.302, 17.857], [4.989, 7.769, 22.302], [1.616, 0.151, 19.747], [3.233, 3.934, 21.822], [6.737, 6.652, 22.014], [10.241, 3.934, 21.825], [10.237, 5.183, 23.411], [3.235, 1.405, 22.017], [1.486, 1.603, 18.182], [4.984, 3.887, 23.773], [1.49, 9.133, 23.774], [8.414, 5.311, 19.828], [10.236, 6.653, 22.018], [5.116, 10.472, 19.799], [1.489, 3.886, 23.785], [1.486, 1.076, 23.835], [8.487, 1.08, 23.834], [8.791, 9.51, 12.734], [8.484, 6.331, 23.832], [6.744, 3.932, 21.825], [4.988, 1.078, 23.827], [8.121, 1.636, 16.228], [4.988, 2.518, 22.301], [6.745, 9.182, 21.819], [6.255, 1.438, 16.706], [1.486, 7.768, 22.3], [1.486, 6.33, 23.832], [8.488, 7.77, 22.3], [1.498, 6.776, 18.511], [10.314, 0.269, 18.007], [5.13, 2.94, 15.988], [9.975, 5.633, 17.915], [1.532, 8.11, 20.208], [10.237, 10.43, 23.406], [3.353, 9.569, 19.728], [6.371, 5.503, 13.996], [4.878, 3.164, 20.202], [3.239, 6.654, 22.018], [6.74, 10.433, 23.404], [10.239, 9.182, 21.818], [1.763, 6.001, 16.711], [8.645, 1.415, 18.442], [7.065, 7.701, 18.222], [1.486, 2.521, 22.309], [8.489, 2.522, 22.307], [3.236, 10.43, 23.404], [8.492, 3.888, 23.784], [4.597, 5.657, 16.365], [1.266, 5.298, 19.875], [3.236, 5.182, 23.409], [6.741, 1.404, 22.015], [8.555, 0.02, 19.925], [4.989, 6.33, 23.835], [8.491, 9.136, 23.775], [5.011, 6.893, 18.173], [3.236, 9.182, 21.817], [3.429, 5.921, 18.966], [5.075, 0.078, 15.614], [0.023, 6.007, 15.933], [2.071, 1.517, 13.637], [3.774, 4.028, 16.278], [3.247, 4.057, 14.484], [9.817, 2.86, 14.905], [6.026, 5.274, 18.596], [1.497, 1.793, 16.144], [3.372, 7.929, 11.72], [4.87, 8.167, 16.483], [7.12, 10.403, 17.825], [10.23, 7.607, 15.548], [5.199, 3.737, 12.7], [2.313, 9.872, 15.335], [3.313, 0.38, 17.817], [8.624, 6.869, 18.774], [3.552, 9.572, 16.596], [3.32, 6.545, 13.892], [6.794, 2.468, 18.333], [8.802, 9.492, 15.683]]}, "structure_after_r2SCAN": {"cell_angstrom": [10.5, 10.5, 29.0], "elements": "O Si Si Si O O O Si O O O O O O O Si O O Si Si O O Si O O Si O O Si O Si O Si O Si O O O Si O O O O O Si Si O O O Si O O O O Si O O Si O O O O O Si O Si O Si Si Si O O O O O Hf O Hf O O Hf Hf Hf Hf Hf O O O Hf O O O O Hf O Hf O O O O O O O O O O O O O Hf O Hf Hf O Hf Hf O O O O Hf Hf O O O Hf O O Hf O Hf Hf Hf O O O Hf O O O O Hf O O O Ti O Ti O Sr O O Sr O O O Sr O O Ti Ti O O Sr", "tags": "11101010011010101100010010001110100001111110111101101010100001010011101011112111111121212122222122121222122212212221111121112221112222112212212111111111111111111111", "positions_angstrom": [[10.332, 8.711, 18.354], [6.335, 9.473, 10.389], [2.357, 5.659, 13.818], [6.634, 8.382, 7.423], [4.564, 1.356, 13.207], [3.826, 2.789, 8.738], [6.969, 0.626, 13.701], [9.465, 2.589, 8.19], [0.504, 2.255, 7.727], [8.643, 7.042, 13.006], [9.592, 8.192, 10.768], [0.215, 10.23, 7.684], [4.988, 9.236, 13.725], [9.564, 5.928, 6.003], [4.791, 9.573, 10.512], [0.152, 10.073, 6.049], [10.431, 0.933, 14.746], [7.627, 3.91, 11.077], [8.408, 1.641, 5.754], [4.251, 2.934, 7.198], [5.741, 6.997, 7.425], [2.478, 10.391, 12.169], [5.97, 5.375, 7.345], [7.142, 5.053, 6.282], [8.27, 6.136, 9.943], [5.689, 0.572, 6.016], [8.088, 7.968, 6.879], [10.138, 7.206, 8.314], [7.916, 0.518, 12.361], [2.152, 5.201, 12.234], [6.944, 5.219, 10.263], [8.391, 1.663, 7.388], [2.708, 2.582, 9.906], [6.766, 9.087, 8.865], [2.854, 0.858, 6.061], [1.548, 0.157, 5.389], [4.211, 0.313, 5.346], [1.667, 1.302, 9.789], [9.693, 6.877, 9.826], [8.84, 5.661, 15.264], [5.728, 5.656, 11.154], [8.734, 1.932, 12.342], [1.779, 3.912, 9.983], [4.683, 4.481, 6.899], [8.517, 8.284, 11.987], [5.405, 10.752, 14.029], [7.243, 7.951, 15.096], [9.349, 2.368, 9.78], [3.076, 2.492, 6.136], [1.464, 1.235, 14.979], [0.436, 6.054, 10.451], [6.43, 4.784, 8.781], [7.015, 8.352, 11.398], [9.149, 4.119, 7.794], [7.851, 6.601, 14.393], [2.651, 0.53, 7.672], [0.88, 5.617, 14.436], [9.586, 7.378, 6.78], [9.504, 0.503, 5.355], [8.792, 3.213, 5.355], [6.974, 1.133, 5.165], [3.376, 2.421, 11.371], [6.045, 9.573, 6.51], [3.036, 1.285, 12.546], [5.433, 1.809, 7.052], [8.686, 4.574, 6.3], [7.132, 0.347, 10.96], [8.99, 3.051, 11.188], [1.038, 4.746, 11.141], [1.196, 0.878, 8.305], [10.274, 3.892, 11.782], [10.424, 8.464, 5.883], [10.365, 3.519, 18.098], [3.151, 9.044, 18.076], [1.635, 3.509, 20.059], [6.88, 4.609, 19.704], [10.393, 2.184, 22.02], [3.233, 4.819, 19.737], [5.176, 8.69, 19.979], [8.714, 3.485, 20.127], [5.204, 7.49, 14.806], [10.28, 4.891, 19.603], [10.517, 10.197, 19.712], [6.918, 10.11, 19.631], [6.893, 5.964, 23.409], [8.701, 8.76, 20.229], [5.144, 9.916, 23.773], [3.075, 3.949, 17.871], [5.144, 8.548, 22.303], [1.766, 0.877, 19.741], [3.388, 4.713, 21.823], [6.892, 7.431, 22.014], [10.396, 4.713, 21.826], [10.392, 5.962, 23.412], [3.39, 2.184, 22.018], [1.617, 2.291, 18.187], [5.14, 4.666, 23.774], [1.645, 9.912, 23.775], [8.564, 6.053, 19.881], [10.392, 7.432, 22.018], [5.267, 11.208, 19.809], [1.644, 4.665, 23.786], [1.642, 1.855, 23.835], [8.642, 1.858, 23.834], [8.837, 9.727, 12.705], [8.639, 7.11, 23.832], [6.9, 4.711, 21.826], [5.144, 1.856, 23.827], [8.222, 2.277, 16.164], [5.143, 3.297, 22.302], [6.9, 9.96, 21.82], [6.399, 2.086, 16.709], [1.642, 8.547, 22.3], [1.641, 7.109, 23.833], [8.643, 8.549, 22.301], [1.647, 7.498, 18.5], [10.442, 0.96, 18.029], [5.256, 3.522, 15.911], [10.072, 6.309, 17.941], [1.677, 8.848, 20.199], [10.392, 11.209, 23.406], [3.508, 10.294, 19.722], [6.384, 5.916, 14.04], [5.038, 3.913, 20.192], [3.394, 7.433, 22.018], [6.895, 11.212, 23.405], [10.395, 9.961, 21.819], [1.828, 6.705, 16.702], [8.793, 2.135, 18.441], [7.221, 8.441, 18.221], [1.642, 3.3, 22.309], [8.644, 3.301, 22.307], [3.392, 11.208, 23.405], [8.648, 4.667, 23.784], [4.679, 6.228, 16.385], [1.416, 6.021, 19.854], [3.391, 5.961, 23.41], [6.896, 2.183, 22.015], [8.694, 0.774, 19.942], [5.144, 7.109, 23.836], [8.646, 9.915, 23.776], [5.162, 7.576, 18.172], [3.392, 9.96, 21.818], [3.582, 6.615, 18.959], [5.254, 0.639, 15.623], [0.087, 6.55, 15.96], [2.082, 2.01, 13.66], [3.908, 4.591, 16.285], [3.265, 4.513, 14.542], [9.891, 3.382, 14.72], [6.236, 6.002, 18.57], [1.575, 2.369, 16.156], [3.306, 8.349, 11.684], [4.963, 8.723, 16.437], [7.269, 11.1, 17.848], [10.193, 8.116, 15.534], [5.171, 4.084, 12.814], [2.428, 10.445, 15.386], [3.48, 1.042, 17.804], [8.757, 7.573, 18.796], [3.71, 10.204, 16.604], [3.377, 6.937, 13.782], [6.96, 3.203, 18.283], [8.802, 10.008, 15.739]]}, "run_times": ["melt and quench of 2 cells with the learned potential PET-MAD, 64 runs (164 atoms): 2,207 to 5,026 s each on 4 vCPUs (AMD EPYC, Intel Xeon).", "r²SCAN relaxation, 128 runs (164 atoms): 118 to 1,129 s each on 16 vCPUs (AMD EPYC, Intel Xeon).", "HSE06 single point, 4 runs (164 atoms): 443 to 894 s each on 16 vCPUs (AMD EPYC, Intel Xeon)."]}